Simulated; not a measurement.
{"material": "CoAl on diamond(111)", "family": "contacts to diamond", "design": {"semiconductor": "diamond", "face": "(111)", "contact": "CoAl", "termination": null}, "name": "CoAl on diamond(111)", "semiconductor": "diamond", "semiconductor_face": "(111)", "contact": "CoAl", "contact_structure": "CsCl type", "contact_space_group": "Pm-3m", "spin": "none, so any magnetic order is left out", "terminating_element": null, "segregated_element": null, "method": "Periodic cells of alternating semiconductor and contact, each with two interfaces and its own orientation of the contact, which takes the strain. The learned potential PET-MAD chose each cell's endings and arrangement. Our DFT code then relaxed all but the semiconductor's middle in r²SCAN (PAW, 480 eV). A barrier joins r²SCAN's Fermi level to the bulk's HSE06 band edges through the electrostatic potential in that middle, with spin–orbit coupling in the valence edge. It and the interface energy are means of the cell's two interfaces. The interface energy is against the bulk semiconductor and the strained contact, whose strain energy is the learned potential's, at the chemical potentials given, which are in the middle of any range that is left free, and against the pure element for any added atoms. That with no reservoir has each cell at the potentials that favour it least, of those that the two crystals allow. A relaxation has settled once its forces are under 0.12 eV/Å and the next step promises under 0.03 eV, or once they are under 0.35 eV/Å and two steps have gained under 0.03 eV.", "check_against_measurements": {"summary": "This method failed its comparison with measurements on such contacts. Against published hole barriers of 38 contacts on bare or terminated diamond, it was 0.62 eV off (root mean square), and 0.31 eV too high on average. The difference between two contacts or terminations was 0.66 eV off, which ties with the 0.67 eV of predicting none. Compounds and interface energies are unchecked. That comparison came before terminated faces were made to keep their order, and a rerun of most of those cases was no better. The calculated gap is 5.30 eV, against a measured 5.47 (as quoted by Baumann and Nemanich, Journal of Applied Physics 83, 2072, 1998). So these values are this method's, and aren't known to be a real contact's.", "properties": {}}, "notes": ["every interface is clean and at 0 K; the search lets the outer 3 to 4 Å of each crystal mix, which for a reactive metal can take up most or all of the contact, as that may be only 11 Å thick", "the search is short and can miss the lowest arrangement, and the barriers have no image lowering or band bending", "the k-mesh is shifted to leave out the zone's centre, so states at a band's very edge aren't sampled; a negative barrier means that the Fermi level lies in the band, and its size is rough", "VASP supplied the band edges' small steps from the k-mesh to the true extrema, and the spin–orbit shift"], "electron_barrier_eV": 4.45, "hole_barrier_eV": 0.85, "hse06_band_gap_eV": 5.3, "interface_energy_J_per_m2": 3.57, "interface_energy_with_no_reservoir_J_per_m2": 3.81, "values_are": "means over the cells", "cells_without_a_result": 0, "barrier_standard_error_eV": 0.1, "barrier_standard_error_is": "from the 0.14 eV by which such a contact's cells usually scatter", "chemical_potentials_against_the_elements_eV": {"C": 0.0, "Co": -0.54, "Al": -0.54}, "cells": [{"contact_face": "(110)", "contact_strains_percent": [3.3, -5.8], "area_angstrom2": 54.9, "formula": "C180Al35Co33", "electron_barrier_eV": 4.48, "hole_barrier_eV": 0.82, "interface_energy_J_per_m2": 3.6, "k_mesh": [4, 4, 1], "largest_force_eV_per_angstrom": 0.293, "relaxation_settled": true, "thickest_mixed_layer_angstrom": 0.0, "contact_atoms": 68, "contact_atoms_over_3.6_angstrom_from_the_semiconductors": 50, "structure_from_the_learned_potential": {"lattice_angstrom": [[-1.259, 6.541, 0.0], [-7.553, -4.361, 0.0], [-3.39, -0.529, 32.845]], "species": ["Al", "Al", "Al", "Al", "Al", "Co", "Co", "Co", "Co", "Co", "Co", "Co", "Al", "Al", "Al", "Al", "Al", "Co", "Co", "C", "C", "C", "C", "C", "C", "C", "C", "C", "C", "C", "C", "C", "C", "C", "C", "C", "C", "C", "C", "C", "C", "C", "C", "C", "C", "C", "C", "C", "C", "C", "C", "C", "C", "C", "C", "C", "C", "C", "C", "C", "C", "C", "C", "C", "C", "C", "C", "C", "C", "C", "C", "C", "C", "C", "C", "C", "C", "C", "C", "C", "C", "C", "C", "C", "C", "C", "C", "C", "C", "C", "C", "C", "C", "C", "C", "C", "C", "C", "C", "C", "C", "C", "C", "C", "C", "C", "C", "C", "C", "C", "C", "C", "C", "C", "C", "C", "C", "C", "C", "C", "C", "C", "C", "C", "C", "C", "C", "C", "C", "C", "C", "C", "C", "C", "C", "C", "C", "C", "C", "C", "C", "C", "C", "C", "C", "C", "C", "C", "C", "C", "C", "C", "C", "C", "C", "C", "C", "C", "C", "C", "C", "C", "C", "C", "C", "C", "C", "C", "C", "C", "C", "C", "C", "C", "C", "C", "C", "C", "C", "C", "C", "C", "C", "C", "C", "C", "C", "C", "C", "C", "C", "C", "C", "C", "C", "C", "C", "C", "C", "Co", "Co", "Al", "Al", "Al", "Al", "Al", "Co", "Co", "Co", "Co", "Co", "Co", "Co", "Al", "Al", "Al", "Al", "Al", "Al", "Al", "Al", "Al", "Al", "Co", "Co", "Co", "Co", "Co", "Al", "Al", "Al", "Al", "Al", "Co", "Co", "Co", "Co", "Co", "Al", "Al", "Al", "Al", "Al", "Co", "Co", "Co", "Co", "Co"], "cartesian_positions_angstrom": [[-3.099, -0.32, -12.468], [-5.125, 1.438, -12.416], [-2.322, 4.458, -12.382], [-5.876, -3.358, -12.305], [-7.866, -1.659, -12.296], [-2.704, 2.088, -12.428], [-0.716, 0.31, -12.398], [-5.481, -0.961, -12.398], [-4.748, 3.813, -12.422], [-7.499, 0.76, -12.323], [-4.048, 0.591, -10.525], [-2.165, -1.216, -10.499], [-1.743, 1.2, -10.435], [-4.465, -1.834, -10.424], [-3.728, 2.953, -10.408], [-8.48, 1.766, -10.382], [-6.504, -0.242, -10.372], [-6.064, 2.167, -10.206], [-1.375, 3.701, -10.12], [-7.578, -1.428, -8.515], [-7.525, 2.868, -8.506], [-2.516, -1.433, -8.505], [-3.792, 0.73, -8.509], [-1.256, 0.73, -8.489], [-5.038, -1.47, -8.485], [-5.056, 2.888, -8.469], [-2.495, 2.929, -8.468], [-6.288, 0.772, -8.462], [-1.256, 5.068, -8.448], [-7.543, -2.908, -8.073], [-6.289, -0.727, -8.022], [-3.774, 3.653, -8.011], [-2.518, 1.455, -8.007], [-3.786, -0.723, -7.995], [-2.513, 5.819, -7.991], [-6.299, 3.627, -7.973], [-5.028, 1.455, -7.956], [-7.55, 1.447, -7.95], [-1.249, 3.635, -7.942], [-7.554, -2.902, -6.448], [-2.514, 1.452, -6.432], [-3.772, -0.721, -6.428], [-3.78, 3.637, -6.427], [-6.289, -0.724, -6.425], [-1.258, -0.733, -6.424], [-6.3, 3.634, -6.413], [-5.03, 1.461, -6.41], [-1.261, 3.631, -6.399], [-7.561, 1.438, -6.397], [-3.779, -2.176, -5.919], [-7.556, -4.355, -5.919], [-1.259, 2.176, -5.909], [-2.511, 0.004, -5.91], [-6.304, -2.183, -5.917], [-5.032, 0.004, -5.914], [-3.768, 2.186, -5.912], [-2.518, 4.357, -5.901], [-6.3, 2.18, -5.907], [-7.551, -0.015, -5.896], [-2.515, -0.004, -4.366], [-7.552, -4.361, -4.372], [-3.778, -2.184, -4.373], [-1.263, 2.173, -4.362], [-5.032, -0.004, -4.371], [-2.523, 4.359, -4.36], [-6.298, 2.181, -4.369], [-3.784, 2.176, -4.369], [-6.293, -2.176, -4.367], [-7.548, -0.002, -4.359], [-5.031, -1.454, -3.853], [-6.289, 0.728, -3.85], [-2.522, -1.457, -3.85], [-3.773, 0.723, -3.853], [-5.04, 2.906, -3.852], [-1.256, 0.721, -3.85], [-2.527, 2.901, -3.854], [-6.295, -3.633, -3.853], [-7.556, -1.458, -3.854], [-1.259, 5.086, -3.854], [-5.036, -1.454, -2.313], [-6.294, 0.727, -2.313], [-2.518, -1.454, -2.313], [-3.777, 0.727, -2.313], [-5.036, 2.907, -2.313], [-1.259, 0.727, -2.313], [-2.518, 2.907, -2.313], [-6.294, -3.634, -2.313], [-7.553, -1.454, -2.313], [-1.259, 5.088, -2.313], [-3.777, -0.727, -1.799], [-5.036, 1.454, -1.799], [-1.259, -0.727, -1.799], [-2.518, 1.454, -1.799], [-3.777, 3.634, -1.799], [-7.553, -2.907, -1.799], [-1.259, 3.634, -1.799], [-5.036, -2.907, -1.799], [-6.294, -0.727, -1.799], [-7.553, 1.454, -1.799], [-3.777, -0.727, -0.257], [-5.036, 1.454, -0.257], [-1.259, -0.727, -0.257], [-2.518, 1.454, -0.257], [-3.777, 3.634, -0.257], [-7.553, -2.907, -0.257], [-1.259, 3.634, -0.257], [-5.036, -2.907, -0.257], [-6.294, -0.727, -0.257], [-7.553, 1.454, -0.257], [-2.518, 0.0, 0.257], [-3.777, 2.18, 0.257], [-7.553, -4.361, 0.257], [-1.259, 2.18, 0.257], [-2.518, 4.361, 0.257], [-6.294, -2.18, 0.257], [-7.553, 0.0, 0.257], [-3.777, -2.18, 0.257], [-5.036, 0.0, 0.257], [-6.294, 2.18, 0.257], [-2.518, 0.0, 1.799], [-3.777, 2.18, 1.799], [-7.553, -4.361, 1.799], [-1.259, 2.18, 1.799], [-2.518, 4.361, 1.799], [-6.294, -2.18, 1.799], [-7.553, 0.0, 1.799], [-3.777, -2.18, 1.799], [-5.036, 0.0, 1.799], [-6.294, 2.18, 1.799], [-1.259, 0.727, 2.313], [-2.518, 2.907, 2.313], [-6.294, -3.634, 2.313], [-7.553, -1.454, 2.313], [-1.259, 5.088, 2.313], [-5.036, -1.454, 2.313], [-6.294, 0.727, 2.313], [-2.518, -1.454, 2.313], [-3.777, 0.727, 2.313], [-5.036, 2.907, 2.313], [-1.259, 0.728, 3.852], [-2.519, 2.905, 3.85], [-6.291, -3.629, 3.851], [-7.553, -1.456, 3.856], [-1.257, 5.09, 3.854], [-5.033, -1.454, 3.852], [-6.295, 0.725, 3.853], [-2.516, -1.452, 3.854], [-3.776, 0.721, 3.852], [-5.032, 2.907, 3.853], [-1.262, 3.634, 4.358], [-7.551, -2.912, 4.365], [-7.552, 1.462, 4.364], [-3.776, -0.73, 4.365], [-3.774, 3.638, 4.361], [-6.291, -0.732, 4.364], [-2.516, 5.815, 4.362], [-2.52, 1.452, 4.36], [-6.29, 3.634, 4.366], [-5.036, 1.452, 4.36], [-1.264, 3.638, 5.896], [-2.516, 1.452, 5.895], [-6.294, -0.736, 5.907], [-3.78, 3.634, 5.903], [-7.562, -2.911, 5.908], [-7.564, 1.453, 5.91], [-5.038, 1.459, 5.902], [-3.773, -0.722, 5.91], [-2.512, 5.817, 5.91], [-6.285, 3.633, 5.911], [-7.554, -0.003, 6.386], [-1.261, 2.187, 6.4], [-3.776, 2.18, 6.404], [-2.51, 0.002, 6.411], [-6.294, -2.192, 6.412], [-2.52, 4.359, 6.415], [-6.301, 2.178, 6.416], [-5.034, 0.005, 6.41], [-3.772, -2.175, 6.423], [-0.008, -0.001, 6.442], [-7.557, -0.001, 7.927], [-3.787, 2.176, 7.951], [-1.263, 2.187, 7.95], [-2.505, 0.005, 7.967], [-5.033, 4.358, 7.989], [-6.288, -2.175, 7.982], [-6.298, 2.188, 7.991], [-5.038, -0.008, 7.995], [-2.518, 4.356, 8.009], [-1.264, 6.534, 8.063], [-7.554, -1.432, 8.436], [-2.531, 2.862, 8.453], [-6.318, 0.714, 8.453], [-3.751, 0.742, 8.456], [-2.514, -1.444, 8.471], [-6.302, -3.632, 8.476], [-1.231, 5.054, 8.496], [-1.279, 0.761, 8.494], [-5.034, -1.458, 8.499], [-5.022, 2.904, 8.502], [-7.443, -0.063, 10.108], [-2.749, 1.463, 10.197], [-2.312, 3.872, 10.366], [-0.329, 1.872, 10.374], [-5.088, 0.682, 10.4], [-3.091, -1.077, 10.412], [-7.072, 2.44, 10.426], [-5.388, -1.688, 10.494], [-4.765, 3.041, 10.517], [-1.316, 2.872, 12.318], [-4.067, -0.181, 12.414], [-3.334, 4.596, 12.391], [-6.84, -3.216, 12.39], [-6.11, 1.546, 12.419], [-8.504, 0.931, 12.286], [-1.682, 0.45, 12.294], [-6.495, -0.824, 12.374], [-3.69, 2.194, 12.408], [-5.717, 3.953, 12.462], [-7.114, 2.429, 14.409], [-7.87, -2.365, 14.384], [-3.072, -1.066, 14.414], [-2.322, 3.734, 14.391], [-5.093, 0.68, 14.416], [-1.947, 6.138, 14.369], [-2.693, 1.331, 14.4], [-5.472, -1.707, 14.431], [-4.71, 3.072, 14.446], [-7.496, 0.033, 14.377], [-8.503, 0.905, 16.4], [-1.698, 0.462, 16.419], [-5.721, 3.946, 16.43], [-3.704, 2.199, 16.438], [-6.486, -0.842, 16.408], [-3.329, 4.604, 16.432], [-4.083, -0.196, 16.427], [-6.863, -3.24, 16.411], [-6.102, 1.552, 16.419], [-1.323, 2.862, 16.407], [-2.333, 3.731, 18.448], [-3.078, -1.073, 18.454], [-7.115, 2.423, 18.421], [-5.094, 0.675, 18.428], [-7.877, -2.372, 18.424], [-4.71, 3.072, 18.462], [-5.475, -1.729, 18.408], [-1.959, 6.134, 18.439], [-7.495, 0.032, 18.392], [-2.706, 1.327, 18.47]]}, "structure_relaxed_in_r2scan": {"lattice_angstrom": [[-1.259, 6.541, 0.0], [-7.553, -4.361, 0.0], [-3.371, -0.568, 32.811]], "species": ["Al", "Al", "Al", "Al", "Al", "Co", "Co", "Co", "Co", "Co", "Co", "Co", "Al", "Al", "Al", "Al", "Al", "Co", "Co", "C", "C", "C", "C", "C", "C", "C", "C", "C", "C", "C", "C", "C", "C", "C", "C", "C", "C", "C", "C", "C", "C", "C", "C", "C", "C", "C", "C", "C", "C", "C", "C", "C", "C", "C", "C", "C", "C", "C", "C", "C", "C", "C", "C", "C", "C", "C", "C", "C", "C", "C", "C", "C", "C", "C", "C", "C", "C", "C", "C", "C", "C", "C", "C", "C", "C", "C", "C", "C", "C", "C", "C", "C", "C", "C", "C", "C", "C", "C", "C", "C", "C", "C", "C", "C", "C", "C", "C", "C", "C", "C", "C", "C", "C", "C", "C", "C", "C", "C", "C", "C", "C", "C", "C", "C", "C", "C", "C", "C", "C", "C", "C", "C", "C", "C", "C", "C", "C", "C", "C", "C", "C", "C", "C", "C", "C", "C", "C", "C", "C", "C", "C", "C", "C", "C", "C", "C", "C", "C", "C", "C", "C", "C", "C", "C", "C", "C", "C", "C", "C", "C", "C", "C", "C", "C", "C", "C", "C", "C", "C", "C", "C", "C", "C", "C", "C", "C", "C", "C", "C", "C", "C", "C", "C", "C", "C", "C", "C", "C", "C", "Co", "Co", "Al", "Al", "Al", "Al", "Al", "Co", "Co", "Co", "Co", "Co", "Co", "Co", "Al", "Al", "Al", "Al", "Al", "Al", "Al", "Al", "Al", "Al", "Co", "Co", "Co", "Co", "Co", "Al", "Al", "Al", "Al", "Al", "Co", "Co", "Co", "Co", "Co", "Al", "Al", "Al", "Al", "Al", "Co", "Co", "Co", "Co", "Co"], "cartesian_positions_angstrom": [[-3.098, -0.293, -12.418], [-5.131, 1.464, -12.38], [-2.332, 4.492, -12.351], [-5.878, -3.325, -12.293], [-7.874, -1.628, -12.289], [-2.705, 2.13, -12.402], [-0.716, 0.334, -12.384], [-5.486, -0.926, -12.389], [-4.756, 3.832, -12.384], [-7.505, 0.794, -12.3], [-4.085, 0.599, -10.482], [-2.111, -1.145, -10.433], [-1.753, 1.239, -10.419], [-4.449, -1.786, -10.408], [-3.731, 2.986, -10.346], [-8.466, 1.799, -10.339], [-6.532, -0.24, -10.336], [-6.058, 2.222, -10.202], [-1.386, 3.704, -10.17], [-7.579, -1.425, -8.506], [-7.54, 2.876, -8.52], [-2.528, -1.449, -8.49], [-3.785, 0.739, -8.485], [-1.26, 0.726, -8.491], [-5.038, -1.465, -8.473], [-5.062, 2.886, -8.467], [-2.494, 2.928, -8.468], [-6.281, 0.772, -8.466], [-1.264, 5.066, -8.455], [-7.551, -2.903, -8.057], [-6.293, -0.721, -8.015], [-3.783, 3.648, -8.009], [-2.519, 1.456, -7.996], [-3.78, -0.721, -7.984], [-2.523, 5.813, -7.99], [-6.303, 3.622, -7.98], [-5.026, 1.459, -7.945], [-7.549, 1.45, -7.96], [-1.255, 3.638, -7.93], [-7.544, -2.897, -6.448], [-2.516, 1.458, -6.428], [-3.775, -0.723, -6.427], [-3.782, 3.632, -6.432], [-6.3, -0.719, -6.434], [-1.263, -0.732, -6.427], [-6.301, 3.634, -6.423], [-5.029, 1.453, -6.402], [-1.258, 3.633, -6.4], [-7.562, 1.45, -6.407], [-3.779, -2.178, -5.916], [-7.561, -4.353, -5.921], [-1.255, 2.18, -5.916], [-2.517, 0.002, -5.913], [-6.294, -2.174, -5.922], [-5.037, -0.004, -5.911], [-3.774, 2.185, -5.91], [-2.521, 4.357, -5.909], [-6.297, 2.181, -5.906], [-7.555, -0.002, -5.902], [-2.52, 0.002, -4.367], [-7.554, -4.359, -4.37], [-3.774, -2.174, -4.368], [-1.252, 2.177, -4.368], [-5.033, 0.002, -4.367], [-2.521, 4.357, -4.367], [-6.295, 2.178, -4.365], [-3.776, 2.188, -4.367], [-6.293, -2.176, -4.369], [-7.552, -0.0, -4.362], [-5.034, -1.45, -3.857], [-6.293, 0.724, -3.851], [-2.513, -1.452, -3.854], [-3.776, 0.734, -3.854], [-5.038, 2.914, -3.854], [-1.259, 0.725, -3.855], [-2.514, 2.905, -3.854], [-6.295, -3.632, -3.857], [-7.55, -1.454, -3.853], [-1.262, 5.086, -3.857], [-5.036, -1.454, -2.313], [-6.294, 0.727, -2.313], [-2.518, -1.454, -2.313], [-3.777, 0.727, -2.313], [-5.036, 2.907, -2.313], [-1.259, 0.727, -2.313], [-2.518, 2.907, -2.313], [-6.294, -3.634, -2.313], [-7.553, -1.454, -2.313], [-1.259, 5.088, -2.313], [-3.777, -0.727, -1.799], [-5.036, 1.454, -1.799], [-1.259, -0.727, -1.799], [-2.518, 1.454, -1.799], [-3.777, 3.634, -1.799], [-7.553, -2.907, -1.799], [-1.259, 3.634, -1.799], [-5.036, -2.907, -1.799], [-6.294, -0.727, -1.799], [-7.553, 1.454, -1.799], [-3.777, -0.727, -0.257], [-5.036, 1.454, -0.257], [-1.259, -0.727, -0.257], [-2.518, 1.454, -0.257], [-3.777, 3.634, -0.257], [-7.553, -2.907, -0.257], [-1.259, 3.634, -0.257], [-5.036, -2.907, -0.257], [-6.294, -0.727, -0.257], [-7.553, 1.454, -0.257], [-2.518, 0.0, 0.257], [-3.777, 2.18, 0.257], [-7.553, -4.361, 0.257], [-1.259, 2.18, 0.257], [-2.518, 4.361, 0.257], [-6.294, -2.18, 0.257], [-7.553, 0.0, 0.257], [-3.777, -2.18, 0.257], [-5.036, 0.0, 0.257], [-6.294, 2.18, 0.257], [-2.518, 0.0, 1.799], [-3.777, 2.18, 1.799], [-7.553, -4.361, 1.799], [-1.259, 2.18, 1.799], [-2.518, 4.361, 1.799], [-6.294, -2.18, 1.799], [-7.553, 0.0, 1.799], [-3.777, -2.18, 1.799], [-5.036, 0.0, 1.799], [-6.294, 2.18, 1.799], [-1.259, 0.727, 2.313], [-2.518, 2.907, 2.313], [-6.294, -3.634, 2.313], [-7.553, -1.454, 2.313], [-1.259, 5.088, 2.313], [-5.036, -1.454, 2.313], [-6.294, 0.727, 2.313], [-2.518, -1.454, 2.313], [-3.777, 0.727, 2.313], [-5.036, 2.907, 2.313], [-1.258, 0.725, 3.857], [-2.516, 2.909, 3.851], [-6.294, -3.633, 3.856], [-7.552, -1.456, 3.857], [-1.26, 5.089, 3.854], [-5.038, -1.453, 3.854], [-6.296, 0.725, 3.856], [-2.518, -1.452, 3.855], [-3.779, 0.724, 3.855], [-5.034, 2.908, 3.856], [-1.259, 3.635, 4.362], [-7.552, -2.912, 4.374], [-7.557, 1.457, 4.367], [-3.778, -0.729, 4.37], [-3.774, 3.637, 4.364], [-6.292, -0.728, 4.369], [-2.517, 5.812, 4.371], [-2.518, 1.454, 4.363], [-6.293, 3.634, 4.368], [-5.038, 1.453, 4.364], [-1.258, 3.637, 5.901], [-2.516, 1.455, 5.904], [-6.291, -0.728, 5.91], [-3.778, 3.635, 5.907], [-7.554, -2.914, 5.924], [-7.56, 1.455, 5.914], [-5.04, 1.455, 5.907], [-3.774, -0.727, 5.918], [-2.519, 5.811, 5.924], [-6.293, 3.631, 5.914], [-7.553, 0.001, 6.396], [-1.255, 2.188, 6.41], [-3.782, 2.182, 6.403], [-2.512, 0.002, 6.423], [-6.293, -2.182, 6.422], [-2.516, 4.352, 6.427], [-6.3, 2.176, 6.425], [-5.032, 0.005, 6.424], [-3.777, -2.183, 6.423], [-0.009, -0.009, 6.449], [-7.552, -0.004, 7.927], [-3.795, 2.178, 7.945], [-1.265, 2.187, 7.962], [-2.514, 0.01, 7.98], [-5.037, 4.362, 7.98], [-6.289, -2.177, 7.985], [-6.299, 2.184, 7.992], [-5.034, -0.009, 8.002], [-2.52, 4.357, 8.009], [-1.266, 6.533, 8.058], [-7.547, -1.432, 8.453], [-2.537, 2.863, 8.462], [-6.319, 0.714, 8.469], [-3.755, 0.751, 8.467], [-2.517, -1.444, 8.472], [-6.301, -3.63, 8.489], [-1.232, 5.054, 8.503], [-1.276, 0.76, 8.518], [-5.03, -1.454, 8.487], [-5.034, 2.902, 8.482], [-7.428, -0.068, 10.168], [-2.758, 1.415, 10.2], [-2.283, 3.876, 10.332], [-0.35, 1.837, 10.337], [-5.084, 0.651, 10.344], [-3.107, -1.118, 10.406], [-7.062, 2.398, 10.416], [-5.446, -1.759, 10.431], [-4.73, 3.038, 10.479], [-1.31, 2.844, 12.298], [-4.059, -0.194, 12.382], [-3.33, 4.563, 12.386], [-6.84, -3.238, 12.382], [-6.11, 1.508, 12.4], [-8.494, 0.904, 12.286], [-1.679, 0.422, 12.291], [-6.483, -0.855, 12.349], [-3.684, 2.174, 12.378], [-5.717, 3.93, 12.416], [-7.104, 2.411, 14.388], [-7.859, -2.385, 14.37], [-3.065, -1.084, 14.388], [-2.313, 3.713, 14.372], [-5.082, 0.661, 14.392], [-1.938, 6.116, 14.363], [-2.682, 1.317, 14.38], [-5.461, -1.724, 14.404], [-4.707, 3.052, 14.416], [-7.488, 0.009, 14.367], [-8.491, 0.886, 16.393], [-1.687, 0.445, 16.405], [-5.713, 3.931, 16.411], [-3.696, 2.184, 16.416], [-6.474, -0.861, 16.398], [-3.32, 4.585, 16.412], [-4.073, -0.211, 16.408], [-6.854, -3.26, 16.401], [-6.093, 1.535, 16.405], [-1.313, 2.845, 16.397], [-2.321, 3.718, 18.436], [-3.069, -1.087, 18.439], [-7.104, 2.409, 18.417], [-5.082, 0.659, 18.421], [-7.862, -2.388, 18.421], [-4.698, 3.061, 18.442], [-5.467, -1.748, 18.405], [-1.951, 6.114, 18.429], [-7.48, 0.018, 18.394], [-2.695, 1.314, 18.446]]}}, {"contact_face": "(110)", "contact_strains_percent": [3.3, -5.8], "area_angstrom2": 54.9, "formula": "C180Al35Co31", "electron_barrier_eV": 4.42, "hole_barrier_eV": 0.87, "interface_energy_J_per_m2": 3.54, "rough_electron_barriers_at_the_semiconductors_upper_and_lower_faces_from_the_field_in_its_middle_eV": [4.26, 4.58], "k_mesh": [6, 4, 1], "largest_force_eV_per_angstrom": 0.284, "relaxation_settled": true, "thickest_mixed_layer_angstrom": 0.0, "contact_atoms": 66, "contact_atoms_over_3.6_angstrom_from_the_semiconductors": 50, "structure_from_the_learned_potential": {"lattice_angstrom": [[-5.035, 0.0, 0.0], [-1.259, -10.902, 0.0], [0.346, -1.852, 32.55]], "species": ["Al", "Al", "Al", "Al", "Al", "Co", "Co", "Co", "Co", "Co", "Al", "Al", "Al", "Al", "Al", "Co", "Co", "C", "C", "C", "C", "C", "C", "C", "C", "C", "C", "C", "C", "C", "C", "C", "C", "C", "C", "C", "C", "C", "C", "C", "C", "C", "C", "C", "C", "C", "C", "C", "C", "C", "C", "C", "C", "C", "C", "C", "C", "C", "C", "C", "C", "C", "C", "C", "C", "C", "C", "C", "C", "C", "C", "C", "C", "C", "C", "C", "C", "C", "C", "C", "C", "C", "C", "C", "C", "C", "C", "C", "C", "C", "C", "C", "C", "C", "C", "C", "C", "C", "C", "C", "C", "C", "C", "C", "C", "C", "C", "C", "C", "C", "C", "C", "C", "C", "C", "C", "C", "C", "C", "C", "C", "C", "C", "C", "C", "C", "C", "C", "C", "C", "C", "C", "C", "C", "C", "C", "C", "C", "C", "C", "C", "C", "C", "C", "C", "C", "C", "C", "C", "C", "C", "C", "C", "C", "C", "C", "C", "C", "C", "C", "C", "C", "C", "C", "C", "C", "C", "C", "C", "C", "C", "C", "C", "C", "C", "C", "C", "C", "C", "C", "C", "C", "C", "C", "C", "C", "C", "C", "C", "C", "C", "C", "C", "C", "C", "C", "C", "Co", "Co", "Al", "Al", "Co", "Al", "Al", "Co", "Al", "Co", "Co", "Co", "Co", "Co", "Al", "Al", "Al", "Al", "Al", "Al", "Al", "Al", "Al", "Al", "Co", "Co", "Co", "Co", "Co", "Al", "Al", "Al", "Al", "Al", "Co", "Co", "Co", "Co", "Co", "Al", "Al", "Al", "Al", "Al", "Co", "Co", "Co", "Co", "Co"], "cartesian_positions_angstrom": [[-2.13, -1.623, -12.325], [-5.4, -3.785, -12.231], [-1.902, -8.159, -12.198], [-5.172, -10.379, -12.192], [-3.666, -5.93, -12.157], [-4.646, -1.65, -12.282], [-2.892, -3.757, -12.259], [-1.188, -5.94, -12.194], [-2.631, -10.366, -12.198], [-4.433, -8.151, -12.153], [-0.603, -0.754, -10.327], [-5.224, -6.864, -10.236], [-3.694, -9.387, -10.24], [-3.588, -2.51, -10.241], [-1.954, -4.678, -10.232], [-2.736, -7.125, -10.178], [-1.19, -9.309, -10.109], [-2.533, -1.477, -8.533], [-1.286, -3.675, -8.505], [-3.779, -3.635, -8.511], [-5.041, -1.459, -8.516], [-5.038, -10.141, -8.486], [-5.06, -5.829, -8.468], [-2.481, -10.148, -8.477], [-2.537, -5.843, -8.465], [-3.742, -7.955, -8.451], [-1.245, -8.006, -8.435], [-3.779, -0.725, -8.041], [-3.799, -5.096, -8.037], [-5.053, -2.926, -8.039], [-1.27, -0.735, -8.031], [-3.757, -9.427, -7.981], [-2.523, -2.922, -7.982], [-1.268, -5.111, -7.964], [-5.024, -7.265, -7.952], [-2.503, -7.268, -7.944], [-1.241, -9.438, -7.935], [-3.773, -0.727, -6.443], [-5.05, -2.915, -6.436], [-3.78, -5.092, -6.434], [-2.518, -2.904, -6.422], [-1.262, -0.719, -6.44], [-3.764, -9.438, -6.404], [-1.273, -5.097, -6.405], [-5.029, -7.275, -6.395], [-1.256, -9.444, -6.385], [-2.507, -7.261, -6.387], [-3.783, -2.184, -5.935], [-3.779, -10.9, -5.921], [-2.528, -4.36, -5.914], [-1.262, -2.173, -5.923], [-1.253, -10.905, -5.911], [-5.04, -4.37, -5.921], [-5.029, -8.723, -5.88], [-3.776, -6.542, -5.893], [-2.512, -8.712, -5.883], [-1.25, -6.543, -5.888], [-3.775, -2.176, -4.385], [-1.256, -2.177, -4.376], [-2.519, -4.352, -4.37], [-5.027, -8.726, -4.344], [-3.773, -10.906, -4.374], [-6.293, -10.906, -4.365], [-5.035, -4.361, -4.37], [-1.257, -6.541, -4.354], [-2.515, -8.72, -4.35], [-3.774, -6.535, -4.352], [-5.031, -1.453, -3.852], [-2.515, -1.452, -3.859], [-5.03, -10.185, -3.853], [-1.255, -7.997, -3.846], [-2.517, -10.178, -3.857], [-3.771, -7.992, -3.85], [-5.035, -5.813, -3.85], [-2.516, -5.806, -3.849], [-3.779, -3.626, -3.858], [-1.256, -3.628, -3.857], [-5.036, -1.454, -2.313], [-2.518, -1.454, -2.313], [-5.036, -10.175, -2.313], [-1.259, -7.995, -2.313], [-2.518, -10.175, -2.313], [-3.777, -7.995, -2.313], [-5.036, -5.814, -2.313], [-2.518, -5.814, -2.313], [-3.777, -3.634, -2.313], [-1.259, -3.634, -2.313], [-3.777, -0.727, -1.799], [-1.259, -0.727, -1.799], [-3.777, -9.448, -1.799], [-5.036, -7.268, -1.799], [-1.259, -9.448, -1.799], [-2.518, -7.268, -1.799], [-3.777, -5.088, -1.799], [-1.259, -5.088, -1.799], [-2.518, -2.907, -1.799], [-5.036, -2.907, -1.799], [-3.777, -0.727, -0.257], [-1.259, -0.727, -0.257], [-3.777, -9.448, -0.257], [-5.036, -7.268, -0.257], [-1.259, -9.448, -0.257], [-2.518, -7.268, -0.257], [-3.777, -5.088, -0.257], [-1.259, -5.088, -0.257], [-2.518, -2.907, -0.257], [-5.036, -2.907, -0.257], [-3.777, -10.902, 0.257], [-1.259, -10.902, 0.257], [-2.518, -8.722, 0.257], [-3.777, -6.541, 0.257], [-5.036, -8.722, 0.257], [-1.259, -6.541, 0.257], [-2.518, -4.361, 0.257], [-5.036, -4.361, 0.257], [-1.259, -2.18, 0.257], [-3.777, -2.18, 0.257], [-3.777, -10.902, 1.799], [-1.259, -10.902, 1.799], [-2.518, -8.722, 1.799], [-3.777, -6.541, 1.799], [-5.036, -8.722, 1.799], [-1.259, -6.541, 1.799], [-2.518, -4.361, 1.799], [-5.036, -4.361, 1.799], [-1.259, -2.18, 1.799], [-3.777, -2.18, 1.799], [-2.518, -10.175, 2.313], [-5.036, -10.175, 2.313], [-1.259, -7.995, 2.313], [-2.518, -5.814, 2.313], [-3.777, -7.995, 2.313], [-5.036, -5.814, 2.313], [-1.259, -3.634, 2.313], [-3.777, -3.634, 2.313], [-5.036, -1.454, 2.313], [-2.518, -1.454, 2.313], [-2.523, -10.175, 3.854], [-5.04, -10.173, 3.851], [-1.264, -7.99, 3.848], [-2.52, -5.818, 3.857], [-3.783, -7.996, 3.852], [-5.04, -5.806, 3.857], [-1.254, -3.63, 3.855], [-3.782, -3.633, 3.853], [-5.039, -1.452, 3.857], [-2.515, -1.455, 3.852], [-5.042, -7.264, 4.359], [-3.775, -0.728, 4.361], [-3.784, -9.449, 4.367], [-2.523, -7.272, 4.363], [-1.265, -9.443, 4.358], [-1.263, -0.727, 4.368], [-3.775, -5.082, 4.371], [-5.033, -2.906, 4.374], [-2.518, -2.912, 4.368], [-1.262, -5.082, 4.375], [-3.781, -0.723, 5.903], [-2.526, -7.265, 5.898], [-5.039, -7.269, 5.902], [-3.792, -9.456, 5.906], [-1.264, -0.729, 5.906], [-1.271, -9.451, 5.896], [-5.031, -2.905, 5.917], [-2.506, -2.902, 5.916], [-3.769, -5.078, 5.918], [-1.251, -5.088, 5.93], [-2.536, -8.717, 6.391], [-3.781, -6.535, 6.399], [-5.047, 0.003, 6.404], [-5.054, -8.724, 6.413], [-2.524, -0.006, 6.42], [-3.772, -2.178, 6.415], [-1.246, -2.175, 6.425], [-1.264, -6.549, 6.42], [-2.504, -4.355, 6.44], [-5.021, -4.357, 6.443], [-3.792, -6.537, 7.945], [-2.559, -8.718, 7.951], [-1.275, -10.884, 7.966], [-1.243, -2.176, 7.983], [-2.531, -0.003, 7.992], [-3.762, -2.167, 7.982], [-5.069, -8.729, 7.99], [-1.27, -6.56, 8.002], [-2.478, -4.342, 8.032], [-5.013, -4.358, 8.052], [-3.814, -7.975, 8.447], [-2.539, -10.145, 8.458], [-5.019, -1.414, 8.472], [-1.316, -8.035, 8.474], [-5.056, -10.207, 8.479], [-2.504, -1.469, 8.482], [-2.533, -5.828, 8.482], [-5.025, -5.844, 8.5], [-3.733, -3.61, 8.512], [-1.212, -3.61, 8.518], [-3.914, -6.752, 10.15], [-2.302, -8.898, 10.248], [-0.42, -2.611, 10.305], [-1.43, -6.59, 10.31], [-4.499, -0.259, 10.311], [-4.908, -8.925, 10.342], [-1.945, -0.201, 10.358], [-2.905, -2.289, 10.366], [-3.395, -4.527, 10.418], [-5.796, -7.8, 12.29], [-1.062, -1.307, 12.286], [-4.057, -9.993, 12.3], [-2.534, -5.658, 12.303], [-4.314, -3.442, 12.33], [-3.274, -7.822, 12.284], [-1.545, -10.0, 12.296], [-5.046, -5.61, 12.289], [-3.602, -1.261, 12.337], [-1.82, -3.477, 12.33], [-1.924, -0.188, 14.315], [-4.945, -8.91, 14.312], [-3.432, -4.555, 14.31], [-5.208, -2.366, 14.322], [-1.663, -6.738, 14.308], [-4.449, -0.18, 14.319], [-2.426, -8.915, 14.311], [-0.911, -4.554, 14.304], [-2.682, -2.359, 14.33], [-4.182, -6.742, 14.305], [-1.555, -9.999, 16.332], [-3.314, -7.827, 16.319], [-1.796, -3.46, 16.302], [-3.566, -1.272, 16.32], [-5.064, -5.652, 16.298], [-4.069, -9.999, 16.329], [-5.83, -7.828, 16.318], [-4.311, -3.459, 16.299], [-1.044, -1.272, 16.321], [-2.547, -5.65, 16.298], [-4.957, -8.911, 18.351], [-1.681, -6.734, 18.315], [-5.191, -2.369, 18.301], [-1.929, -0.188, 18.348], [-3.43, -4.559, 18.276], [-2.444, -8.914, 18.338], [-4.197, -6.744, 18.32], [-2.675, -2.361, 18.297], [-4.441, -0.185, 18.336], [-0.903, -4.559, 18.263]]}, "structure_relaxed_in_r2scan": {"lattice_angstrom": [[-5.035, 0.0, 0.0], [-1.259, -10.902, 0.0], [0.377, -1.731, 32.576]], "species": ["Al", "Al", "Al", "Al", "Al", "Co", "Co", "Co", "Co", "Co", "Al", "Al", "Al", "Al", "Al", "Co", "Co", "C", "C", "C", "C", "C", "C", "C", "C", "C", "C", "C", "C", "C", "C", "C", "C", "C", "C", "C", "C", "C", "C", "C", "C", "C", "C", "C", "C", "C", "C", "C", "C", "C", "C", "C", "C", "C", "C", "C", "C", "C", "C", "C", "C", "C", "C", "C", "C", "C", "C", "C", "C", "C", "C", "C", "C", "C", "C", "C", "C", "C", "C", "C", "C", "C", "C", "C", "C", "C", "C", "C", "C", "C", "C", "C", "C", "C", "C", "C", "C", "C", "C", "C", "C", "C", "C", "C", "C", "C", "C", "C", "C", "C", "C", "C", "C", "C", "C", "C", "C", "C", "C", "C", "C", "C", "C", "C", "C", "C", "C", "C", "C", "C", "C", "C", "C", "C", "C", "C", "C", "C", "C", "C", "C", "C", "C", "C", "C", "C", "C", "C", "C", "C", "C", "C", "C", "C", "C", "C", "C", "C", "C", "C", "C", "C", "C", "C", "C", "C", "C", "C", "C", "C", "C", "C", "C", "C", "C", "C", "C", "C", "C", "C", "C", "C", "C", "C", "C", "C", "C", "C", "C", "C", "C", "C", "C", "C", "C", "C", "C", "Co", "Co", "Al", "Al", "Co", "Al", "Al", "Co", "Al", "Co", "Co", "Co", "Co", "Co", "Al", "Al", "Al", "Al", "Al", "Al", "Al", "Al", "Al", "Al", "Co", "Co", "Co", "Co", "Co", "Al", "Al", "Al", "Al", "Al", "Co", "Co", "Co", "Co", "Co", "Al", "Al", "Al", "Al", "Al", "Co", "Co", "Co", "Co", "Co"], "cartesian_positions_angstrom": [[-2.184, -1.663, -12.333], [-5.448, -3.823, -12.23], [-1.951, -8.195, -12.2], [-5.231, -10.424, -12.18], [-3.694, -5.973, -12.154], [-4.697, -1.693, -12.304], [-2.944, -3.796, -12.279], [-1.222, -5.978, -12.204], [-2.69, -10.403, -12.234], [-4.49, -8.198, -12.163], [-0.656, -0.788, -10.323], [-5.237, -6.881, -10.206], [-3.715, -9.407, -10.22], [-3.621, -2.521, -10.227], [-2.015, -4.701, -10.205], [-2.739, -7.152, -10.183], [-1.216, -9.336, -10.153], [-2.518, -1.467, -8.53], [-1.281, -3.664, -8.507], [-3.767, -3.63, -8.503], [-5.03, -1.455, -8.511], [-5.038, -10.146, -8.496], [-5.052, -5.826, -8.466], [-2.479, -10.149, -8.476], [-2.534, -5.838, -8.462], [-3.743, -7.954, -8.449], [-1.25, -8.001, -8.442], [-3.769, -0.72, -8.037], [-3.793, -5.092, -8.025], [-5.048, -2.922, -8.037], [-1.259, -0.727, -8.016], [-3.762, -9.427, -7.986], [-2.512, -2.914, -7.979], [-1.259, -5.101, -7.966], [-5.024, -7.266, -7.945], [-2.502, -7.261, -7.93], [-1.236, -9.438, -7.933], [-3.77, -0.723, -6.449], [-5.04, -2.913, -6.453], [-3.785, -5.087, -6.436], [-2.517, -2.909, -6.43], [-1.263, -0.722, -6.436], [-3.769, -9.445, -6.417], [-1.27, -5.092, -6.416], [-5.04, -7.271, -6.398], [-1.254, -9.446, -6.395], [-2.507, -7.269, -6.386], [-3.779, -2.181, -5.938], [-3.776, -10.9, -5.921], [-2.526, -4.363, -5.917], [-1.257, -2.182, -5.935], [-1.253, -10.904, -5.924], [-5.043, -4.362, -5.925], [-5.029, -8.722, -5.899], [-3.777, -6.54, -5.909], [-2.514, -8.722, -5.892], [-1.26, -6.535, -5.887], [-3.78, -2.182, -4.383], [-1.258, -2.178, -4.384], [-2.524, -4.356, -4.372], [-5.034, -8.73, -4.36], [-3.774, -10.905, -4.37], [-6.296, -10.91, -4.375], [-5.04, -4.36, -4.375], [-1.261, -6.537, -4.352], [-2.52, -8.722, -4.357], [-3.779, -6.538, -4.367], [-5.035, -1.456, -3.858], [-2.519, -1.457, -3.862], [-5.036, -10.185, -3.856], [-1.258, -7.996, -3.849], [-2.514, -10.177, -3.855], [-3.78, -7.994, -3.85], [-5.035, -5.812, -3.851], [-2.525, -5.808, -3.852], [-3.782, -3.633, -3.859], [-1.262, -3.63, -3.86], [-5.036, -1.454, -2.313], [-2.518, -1.454, -2.313], [-5.036, -10.175, -2.313], [-1.259, -7.995, -2.313], [-2.518, -10.175, -2.313], [-3.777, -7.995, -2.313], [-5.036, -5.814, -2.313], [-2.518, -5.814, -2.313], [-3.777, -3.634, -2.313], [-1.259, -3.634, -2.313], [-3.777, -0.727, -1.799], [-1.259, -0.727, -1.799], [-3.777, -9.448, -1.799], [-5.036, -7.268, -1.799], [-1.259, -9.448, -1.799], [-2.518, -7.268, -1.799], [-3.777, -5.088, -1.799], [-1.259, -5.088, -1.799], [-2.518, -2.907, -1.799], [-5.036, -2.907, -1.799], [-3.777, -0.727, -0.257], [-1.259, -0.727, -0.257], [-3.777, -9.448, -0.257], [-5.036, -7.268, -0.257], [-1.259, -9.448, -0.257], [-2.518, -7.268, -0.257], [-3.777, -5.088, -0.257], [-1.259, -5.088, -0.257], [-2.518, -2.907, -0.257], [-5.036, -2.907, -0.257], [-3.777, -10.902, 0.257], [-1.259, -10.902, 0.257], [-2.518, -8.722, 0.257], [-3.777, -6.541, 0.257], [-5.036, -8.722, 0.257], [-1.259, -6.541, 0.257], [-2.518, -4.361, 0.257], [-5.036, -4.361, 0.257], [-1.259, -2.18, 0.257], [-3.777, -2.18, 0.257], [-3.777, -10.902, 1.799], [-1.259, -10.902, 1.799], [-2.518, -8.722, 1.799], [-3.777, -6.541, 1.799], [-5.036, -8.722, 1.799], [-1.259, -6.541, 1.799], [-2.518, -4.361, 1.799], [-5.036, -4.361, 1.799], [-1.259, -2.18, 1.799], [-3.777, -2.18, 1.799], [-2.518, -10.175, 2.313], [-5.036, -10.175, 2.313], [-1.259, -7.995, 2.313], [-2.518, -5.814, 2.313], [-3.777, -7.995, 2.313], [-5.036, -5.814, 2.313], [-1.259, -3.634, 2.313], [-3.777, -3.634, 2.313], [-5.036, -1.454, 2.313], [-2.518, -1.454, 2.313], [-2.516, -10.174, 3.852], [-5.039, -10.172, 3.85], [-1.26, -7.995, 3.85], [-2.516, -5.816, 3.856], [-3.777, -7.995, 3.852], [-5.03, -5.818, 3.858], [-1.254, -3.642, 3.859], [-3.772, -3.639, 3.857], [-5.031, -1.458, 3.857], [-2.517, -1.459, 3.856], [-5.038, -7.272, 4.368], [-3.774, -0.723, 4.365], [-3.781, -9.45, 4.36], [-2.517, -7.268, 4.363], [-1.26, -9.445, 4.368], [-1.259, -0.727, 4.36], [-3.771, -5.087, 4.375], [-5.032, -2.914, 4.372], [-2.511, -2.914, 4.376], [-1.253, -5.095, 4.374], [-3.777, -0.728, 5.908], [-2.521, -7.27, 5.9], [-5.04, -7.272, 5.914], [-3.782, -9.455, 5.902], [-1.256, -0.727, 5.901], [-1.267, -9.448, 5.908], [-5.026, -2.912, 5.919], [-2.509, -2.91, 5.926], [-3.768, -5.087, 5.922], [-1.249, -5.092, 5.93], [-2.535, -8.72, 6.404], [-3.776, -6.542, 6.404], [-5.042, 0.003, 6.408], [-5.041, -8.729, 6.421], [-2.516, -0.006, 6.416], [-3.773, -2.18, 6.422], [-1.244, -2.175, 6.418], [-1.265, -6.55, 6.43], [-2.5, -4.366, 6.444], [-5.021, -4.367, 6.444], [-3.791, -6.543, 7.939], [-2.554, -8.719, 7.951], [-1.274, -10.888, 7.96], [-1.242, -2.173, 7.97], [-2.526, -0.005, 7.984], [-3.759, -2.169, 7.977], [-5.064, -8.733, 7.99], [-1.265, -6.56, 8.004], [-2.477, -4.348, 8.029], [-5.015, -4.365, 8.035], [-3.809, -7.975, 8.462], [-2.533, -10.147, 8.47], [-5.014, -1.42, 8.474], [-1.308, -8.033, 8.478], [-5.053, -10.208, 8.48], [-2.501, -1.47, 8.485], [-2.538, -5.826, 8.49], [-5.023, -5.842, 8.502], [-3.732, -3.618, 8.503], [-1.208, -3.612, 8.514], [-3.951, -6.681, 10.184], [-2.326, -8.854, 10.254], [-0.518, -2.565, 10.275], [-1.474, -6.523, 10.299], [-4.557, -0.179, 10.305], [-4.932, -8.855, 10.306], [-2.012, -0.15, 10.335], [-3.002, -2.224, 10.352], [-3.47, -4.455, 10.429], [-5.798, -7.725, 12.284], [-1.104, -1.227, 12.296], [-4.075, -9.916, 12.301], [-2.564, -5.585, 12.335], [-4.379, -3.358, 12.35], [-3.278, -7.75, 12.274], [-1.564, -9.925, 12.286], [-5.07, -5.536, 12.287], [-3.642, -1.184, 12.329], [-1.883, -3.398, 12.326], [-1.953, -0.111, 14.316], [-4.964, -8.832, 14.313], [-3.466, -4.475, 14.317], [-5.243, -2.284, 14.327], [-1.681, -6.666, 14.313], [-4.477, -0.1, 14.321], [-2.445, -8.84, 14.31], [-0.945, -4.477, 14.311], [-2.716, -2.281, 14.336], [-4.204, -6.666, 14.313], [-1.579, -9.921, 16.344], [-3.336, -7.75, 16.331], [-1.822, -3.382, 16.314], [-3.591, -1.194, 16.329], [-5.087, -5.575, 16.31], [-4.097, -9.922, 16.335], [-5.856, -7.753, 16.33], [-4.337, -3.381, 16.306], [-1.071, -1.193, 16.33], [-2.572, -5.574, 16.307], [-4.982, -8.832, 18.374], [-1.699, -6.656, 18.342], [-5.212, -2.294, 18.318], [-1.956, -0.108, 18.365], [-3.448, -4.482, 18.293], [-2.475, -8.836, 18.355], [-4.218, -6.665, 18.33], [-2.701, -2.281, 18.308], [-4.467, -0.11, 18.349], [-0.923, -4.481, 18.268]]}}], "notes_on_the_results": {"notes": ["the search could add or remove atoms at the chemical potentials given, as if from a reservoir, and the interface energy includes what that gained; had the two crystals been their only source, with pure elements left over, the same cells would give 3.81 J/m², or less if those elements reacted in turn"]}, "run_times": ["structure search with the learned potential PET-MAD, 5 runs (171 to 248 atoms): 1,204 to 2,079 s each on 16 vCPUs (AMD EPYC).", "r²SCAN relaxation in our DFT code, 2 runs (246 to 248 atoms): 460 to 578 s each on 16 vCPUs (AMD EPYC).", "r²SCAN single point in our DFT code (248 atoms): 1,964 s on 16 vCPUs (Intel Xeon).", "r²SCAN single point in our DFT code (246 atoms): 226 s on 16 vCPUs (AMD EPYC)."]}